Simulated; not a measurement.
{"formula": "V4Ir2CN", "space_group": "P-3m1", "property": "orbital make-up of the electronic states", "method": {"name": "r²SCAN, with Löwdin's projections of the states", "program": "our DFT code", "known_error": "In our tests on 61 crystals, our DFT code and VASP agreed within 0.05 eV on a centre and 1 point on a share nine times in ten, but another choice of orbitals often changes a share by 10 to 60% of itself, and typically moves a centre by 0.1 eV, or by 0.3 for an early metal's d and 0.7 for a metal's p."}, "notes": ["Our DFT code projects the states on free atoms' orbitals, made orthogonal by Löwdin's method, and our own script averages over energy, so counts and shares are approximate.", "A shell's centre is the mean energy of the middle 80% of its filled states, over all its element's atoms, and its marks are the means around their 10% and 90% points. Its count includes its share of the bonds, so a formally empty shell has one too.", "What a shell has below the lowest energy that is counted, as in the 2s bands of N, O and F, is left out, so its count can be short.", "Energies are from the Fermi level, and states are counted down to −12 eV. A shell may have gaps between its marks, so its centre is a mean and needn't be a level. Weight in a distant band can pull a mark far out, and the centre too.", "Densities of states are of both spins, and are converged to about 5%, except beside narrow peaks and in dips. Those at the Fermi level are averaged over about 0.1 eV, so beside a steep edge they take in its tail.", "The rest of the states lies in shells that aren't named, such as most elements' outer s, or in no orbital, as between the atoms. Most metals' empty p shells aren't projected on, so their neighbours' counts and shares take in part of that weight.", "These states are calculated without spin–orbit coupling, which would split Ir 5d."], "values": {"filled_shells": {"V 3d": {"electrons_per_atom": 3.8, "centre_eV": -2.91, "lower_mark_eV": -6.6, "upper_mark_eV": -0.5}, "Ir 5d": {"electrons_per_atom": 7.9, "centre_eV": -3.55, "lower_mark_eV": -5.6, "upper_mark_eV": -1.4}, "C 2p": {"electrons_per_atom": 3.3, "centre_eV": -4.78, "lower_mark_eV": -6.5, "upper_mark_eV": -3.1}, "N 2p": {"electrons_per_atom": 4.1, "centre_eV": -6.87, "lower_mark_eV": -8.2, "upper_mark_eV": -5.1}}, "states_at_the_fermi_level_per_eV_per_atom": 0.52, "mean_states_per_eV_per_atom_in_ranges_from_the_fermi_level": {"−1.5 to 0 eV": 0.62, "−0.3 to 0 eV": 0.52, "0 to 0.3 eV": 0.53, "0 to 1.5 eV": 1.0}, "shares_at_the_fermi_level_percent": {"V 3d": 69, "Ir 5d": 25, "N 2p": 1, "C 2p": 1, "the rest": 4}, "states_at_the_fermi_level_per_eV_per_atom_of_its_element": {"V 3d": 0.72, "Ir 5d": 0.52, "C 2p": 0.041, "N 2p": 0.044}}, "structure": {"cell": {"a": 2.839, "c": 12.948}, "sites": [["V", "2d", "1/3", "2/3", 0.0877], ["V", "2d", "1/3", "2/3", 0.415], ["Ir", "2d", "1/3", "2/3", 0.7484], ["C", "1a", 0, 0, 0], ["N", "1b", 0, 0, 0.5]], "relaxed_in": "r²SCAN", "starting_structure": "a calculated one, made by putting other elements into a structure from the Materials Project or the Crystallography Open Database and relaxing it with the learned potential PET-OMat"}, "ground_state": {"method": "r²SCAN", "program": "our DFT code", "energy_above_hull_meV_per_atom": 25, "magnetic_order": "none"}, "notes_on_the_results": {"notes": ["Within 1.5 eV of the Fermi level the density of states, per eV and atom and averaged over about 0.1 eV, is highest (1.47) at +1.35 eV. Within 1.5 eV of the Fermi level it is lowest (0.41) at −1.25 eV."]}, "run_times": {"this_property": ["Our DFT code, r²SCAN single point with density of states (8 atoms, 588 k-points, 3,645-point k-mesh for the density of states): 12 s on 16 vCPUs (AMD EPYC)."]}}